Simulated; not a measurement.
{"formula": "HfRhSn", "space_group": "P-62m", "property": "plasma frequency and Fermi velocity", "method": {"name": "r²SCAN", "program": "The DFT code and BoltzTraP2 26.3.1", "known_error": "In our tests on 28 metals, its plasma frequencies missed the measured ones by 13% in the median and were mostly too high, most of all in the magnets Fe and FeSn, at 1.7 and 2.6 times the measured."}, "notes": ["BoltzTraP2 interpolated the bands from 294 irreducible k-points. The sums over the Fermi surface are at 300 K, without spin–orbit coupling. The plasma frequency is Drude's, unscreened. All electrons are taken to have one mean free path λ, which isn't calculated. Correlations that make electrons heavier are left out.", "The remaining notes are on the crystal's structure and ground state.", "A real form can lie above another if it is made at high pressure or temperature. DFT can also misrank two forms, as r²SCAN puts rutile above anatase, and hcp Co above bcc."], "caution": "Some of these results are doubtful; see the notes after them.", "structure": {"cell": {"a": 7.345, "c": 3.597}, "sites": [["Hf", "3f", 0.3956, 0, 0], ["Rh", "1a", 0, 0, 0], ["Rh", "2d", "1/3", "2/3", 0.5], ["Sn", "3g", 0.7312, 0, 0.5]], "relaxed_in": "r²SCAN", "starting_structure": "a calculated one from the Materials Project"}, "values": {"plasma_frequency_eV": 2.88, "rms_fermi_velocity_1e5_m_per_s": 4.86, "resistivity_times_mean_free_path_1e-16_ohm_m2": 29.4, "lowest_plasma_frequency_eV": 0.81, "highest_plasma_frequency_eV": 4.86, "resistivity_times_mean_free_path_along_best_axis_1e-16_ohm_m2": 10.4, "resistivity_times_mean_free_path_along_worst_axis_1e-16_ohm_m2": 317}, "ground_state": {"method": "r²SCAN", "program": "dft", "energy_above_hull_meV_per_atom": 17, "magnetic_order": "none"}, "notes_on_the_results": {"notes": ["The plasma frequency is 0.81 eV in the ab plane and 4.86 along c, with a root mean square of 2.88.", "The resistivity times λ is 317 × 10⁻¹⁶ Ω m² in the ab plane and 10.4 along c, with a harmonic mean of 29.4.", "Its free electrons move almost only along one direction. Such a metal often opens a gap by a Peierls distortion, which needs a larger cell or less symmetry than the relaxation allows.", "The remaining notes are on the crystal's structure and ground state.", "The crystal lies 17 meV per atom above another structure of this formula, one from the Materials Project in space group P-62c."]}, "run_times": {"this_property": ["r²SCAN single point with band energies, 2 runs (9 atoms, 297 k-points): 25 s (bands at 56 k-points) and 34 s (bands at 120 k-points) on 4 vCPUs (AMD EPYC).", "r²SCAN single point with band energies, 3 runs (9 atoms, 297 k-points): from 24 s to 24 s (both of those: bands at 320 k-points) on 16 vCPUs (AMD EPYC), summing to 72 s.", "BoltzTraP2, band interpolation and Boltzmann transport, 3 runs (9 atoms, 5 bands): from 3 s (56 irreducible k-points) to 4 s (294 irreducible k-points) on 4 vCPUs (AMD EPYC), summing to 10 s.", "Together these used 24 vCPU-minutes."]}}